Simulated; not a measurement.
{"formula": "NiCu5Zn", "space_group": "Cm", "property": "orbital make-up of the electronic states", "method": {"name": "r²SCAN, with Löwdin's projections of the states", "program": "our DFT code", "known_error": "In our tests on 61 crystals, our DFT code and VASP agreed within 0.05 eV on a centre and 1 point on a share nine times in ten, but another choice of orbitals often changes a share by 10 to 60% of itself, and typically moves a centre by 0.1 eV, or by 0.3 for an early metal's d and 0.7 for a metal's p."}, "notes": ["Our DFT code projects the states on free atoms' orbitals, made orthogonal by Löwdin's method, and our own script averages over energy, so counts and shares are approximate.", "A shell's centre is the mean energy of the middle 80% of its filled states, over all its element's atoms, and its marks are the means around their 10% and 90% points. Its count includes its share of the bonds, so a formally empty shell has one too.", "In our tests against measurement (in arXiv:1505.05245 and arXiv:2007.11150), r²SCAN put the d states of Zn and Cd 1.6 to 3.2 eV too high.", "Energies are from the Fermi level, and states are counted down to −12 eV, or −17 for Zn 3d. A shell may have gaps between its marks, so its centre is a mean and needn't be a level. Weight in a distant band can pull a mark far out, and the centre too.", "Densities of states are of both spins, and are converged to about 5%, except beside narrow peaks and in dips. Those at the Fermi level are averaged over about 0.1 eV, so beside a steep edge they take in its tail."], "caution": "Some of these results are doubtful; see the notes after them.", "values": {"filled_shells": {"Ni 3d": {"electrons_per_atom": 9.0, "centre_eV": -1.42, "lower_mark_eV": -3.6, "upper_mark_eV": -0.6}, "Cu 3d": {"electrons_per_atom": 9.8, "centre_eV": -3.15, "lower_mark_eV": -4.5, "upper_mark_eV": -1.8}, "Zn 3d": {"electrons_per_atom": 10.0, "centre_eV": -7.71, "lower_mark_eV": -7.9, "upper_mark_eV": -7.0}}, "states_at_the_fermi_level_per_eV_per_atom": 0.37, "mean_states_per_eV_per_atom_in_ranges_from_the_fermi_level": {"−1.5 to 0 eV": 0.92, "−0.3 to 0 eV": 0.41, "0 to 0.3 eV": 0.35, "0 to 1.5 eV": 0.29}, "shares_at_the_fermi_level_percent": {"Ni 3d": 29, "Cu 3d": 21, "the rest": 50}, "states_at_the_fermi_level_per_eV_per_atom_of_its_element": {"Ni 3d": 0.75, "Cu 3d": 0.11, "Zn 3d": 0.009}}, "structure": {"cell": {"a": 7.978, "b": 3.617, "c": 5.64, "beta": 98.17}, "sites": [["Ni", "2a", 0, 0, 0], ["Cu", "2a", 0.1426, 0, 0.4244], ["Cu", "2a", 0.2848, 0, 0.861], ["Cu", "2a", 0.4306, 0, 0.2797], ["Cu", "2a", 0.5716, 0, 0.7192], ["Cu", "2a", 0.7144, 0, 0.1417], ["Zn", "2a", 0.8589, 0, 0.5747]], "relaxed_in": "r²SCAN", "starting_structure": "a calculated one from the Alexandria database"}, "ground_state": {"method": "r²SCAN", "program": "our DFT code", "energy_above_hull_meV_per_atom": 40, "magnetic_order": "none"}, "notes_on_the_results": {"notes": ["Within 1.5 eV of the Fermi level the density of states, per eV and atom and averaged over about 0.1 eV, is highest (1.74) at −0.95 eV. It stays above half of that from −1.23 to −0.63 eV. Within 1.5 eV of the Fermi level it is lowest (0.25) at +1.30 eV.", "The rest of the states lies in shells that aren't named, such as most elements' outer s, or in no orbital, as between the atoms. At the Fermi level it is so large that the named shells are a poor description. Most metals' empty p shells aren't projected on, so their neighbours' counts and shares take in part of that weight."]}, "run_times": {"this_property": ["Our DFT code, r²SCAN single point with density of states (7 atoms, 847 k-points, 4,800-point k-mesh for the density of states): 72 s on 16 vCPUs (AMD EPYC)."]}}